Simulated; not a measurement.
{"formula": "Y2PdAu", "space_group": "P4/mmm", "property": "optical response and colour of a metal", "method": {"name": "r²SCAN", "program": "dft", "known_error": "In our tests on 21 metals, its reflectance near 633 nm missed the measured one by 4 percentage points in the median, but by 19 to 28 in copper, TiN and AuAl₂, and in an earlier test by 38 in VN."}, "notes": ["The spectrum is that of independent particles, without local fields or spin–orbit coupling. The free electrons' damping isn't calculated, but taken as 0.1 eV. The transitions between bands are smeared by 0.1 eV, and their lifetimes, which would smooth peaks and dips, are left out.", "A reflectance is a flat surface's at normal incidence, and the colour is that of its mirror reflection in daylight. They and ε are means over polarisations. The film is free-standing and has that mean ε, and the sunlight is AM1.5G. The sphere is far smaller than the wavelength, and a value for a range is a mean over photon energy.", "r²SCAN puts the filled d bands of Au too high, so any transitions from them begin too low, in a true metal by some tenths of an eV.", "The lowest plasmon is taken as the first energy at which ε₁ rises through zero with an ε₂ under 2, or under 5 if that zero is sharp. The strongest peak of energy loss can lie far higher. Over 8 eV ε₁ often grazes zero, so the plasmon can be many eV wide, and another zero could have counted. Its energy hasn't been tested against measurement."], "caution": "The crystal's structure or ground state is in some doubt; see the notes after the results.", "values": {"unscreened_plasma_energy_of_free_electrons_eV": 5.99, "polarisation_of_plasmon_and_onset": "none, as they are those of the mean ε", "lowest_plasmon_eV": 10.95, "interband_onset_eV": null, "reflectance_percent": {"450 nm": 26, "550 nm": 45, "633 nm": 48, "650 nm": 51}, "permittivity_at_633_nm": {"ε1": -3.1, "ε2": 6.5}, "interband_ε2": {"0.5 eV": 41, "0.75 eV": 19, "1 eV": 14, "1.25 eV": 8.5, "1.5 eV": 5.9, "2 eV": 6.2, "3 eV": 4.9, "5 eV": 10}, "plasmonic_quality_−ε1/ε2_at_633_nm": 0.48, "colour_CIELAB": {"L*": 72, "a*": -4, "b*": 20, "C*": 20}, "sunlight_absorbed_by_an_opaque_piece_percent": 38, "daylight_through_a_10_nm_film_percent": 52, "width_of_hyperbolic_range_eV": 0.0, "absorption_of_a_small_sphere_in_water_um2_per_um3": {"400 to 700 nm": 33, "700 to 1350 nm": 7.7}, "mean_interband_ε2_from_800_to_2500_nm": 16}, "structure": {"cell": {"a": 5.003, "c": 3.556}, "sites": [["Y", "2e", 0, 0.5, 0.5], ["Pd", "1a", 0, 0, 0], ["Au", "1c", 0.5, 0.5, 0]], "relaxed_in": "r²SCAN", "starting_structure": "a calculated one from the Alexandria database"}, "ground_state": {"method": "r²SCAN", "program": "dft", "energy_above_hull_meV_per_atom": 48, "magnetic_order": "none"}, "notes_on_the_results": {"notes": ["The mean ε₁ first rises through zero at 2.65 eV, but with an ε₂ of 4.8 that is too damped to count as a plasmon. With such a loss a zero counts only if its width is under a fifth of its energy, and this one's width is 1.20 eV. The lowest zero that is sharp, or has little loss, is the plasmon at 10.95 eV.", "Up to 8 eV, the mean ε₂ of the transitions between bands has local peaks of 6.9 at 2.2 eV and 11 at 4.8 eV. It is already over 1 at 0.3 eV, the lowest energy that is looked at, so no onset is given. A clear window, in which it stays under 1 just above the plasmon, is looked for only where the plasmon lies under 5 eV.", "At 633 nm, by axis, ε is −2.3 + 6.0i across c and −4.8 + 7.4i along c. Depending on the polarisation, it reflects 44% across c and 55% along c, a contrast of 11 points.", "Between 0.5 and 5 eV, a small sphere of it in water absorbs with its most prominent peak at 2.50 eV, where its cross-section for each volume is 42 μm² per μm³ and ε is −1.5 + 4.9i for the polarisation that absorbs most. The sphere's plasmon needs ε₁ near −3.5 and a small ε₂.", "From 5.46 eV to 5.62 eV, ε₁ is negative for one polarisation and positive for another, and that is the widest of several such stretches. But to count as hyperbolic it has to be larger in size than ε₂ in both, and no such range is 0.05 eV wide. Within that stretch it comes nearest at 5.55 eV, where ε is −0.36 + 7.1i across c and 0.39 + 7.2i along c.", "The remaining notes are on the crystal's structure and ground state.", "The crystal lies 48 meV per atom above another structure of this formula, one from Alexandria in space group P2_1/m."]}, "run_times": {"this_property": ["r²SCAN single point with independent-particle optics (4 atoms, 648 k-points, 324-point k-mesh for the optics, 72 bands, k·p interpolation between the k-points): 45 s on 4 vCPUs (Intel Xeon)."]}}